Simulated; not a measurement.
{"formula": "Mg8Ag6Al", "space_group": "R-3", "property": "plasma frequency and Fermi velocity", "method": {"name": "r²SCAN", "program": "The DFT code and BoltzTraP2 26.3.1", "known_error": "In our tests on 28 metals, its plasma frequencies missed the measured ones by 13% in the median and were mostly too high, most of all in the magnets Fe and FeSn, at 1.7 and 2.6 times the measured."}, "notes": ["BoltzTraP2 interpolated the bands from 2613 irreducible k-points. The sums over the Fermi surface are at 300 K, without spin–orbit coupling. The plasma frequency is Drude's, unscreened. All electrons are taken to have one mean free path λ, which isn't calculated. Correlations that make electrons heavier are left out."], "structure": {"cell": {"a": 7.876, "c": 17.038}, "sites": [["Mg", "6c", 0, 0, 0.3337], ["Mg", "18f", 0.0007, 0.3372, 0.8825], ["Ag", "18f", 0.0002, 0.6748, 0.9513], ["Al", "3a", 0, 0, 0]], "relaxed_in": "r²SCAN", "starting_structure": "a calculated one from the Alexandria database"}, "values": {"plasma_frequency_eV": 5.18, "rms_fermi_velocity_1e5_m_per_s": 7.35, "resistivity_times_mean_free_path_1e-16_ohm_m2": 14.7, "lowest_plasma_frequency_eV": 4.97, "highest_plasma_frequency_eV": 5.29, "resistivity_times_mean_free_path_along_best_axis_1e-16_ohm_m2": 14.7, "resistivity_times_mean_free_path_along_worst_axis_1e-16_ohm_m2": 14.9}, "ground_state": {"method": "r²SCAN", "program": "dft", "energy_above_hull_meV_per_atom": 76, "magnetic_order": "none"}, "notes_on_the_results": {"notes": ["The plasma frequency is 5.29 eV in the ab plane and 4.97 along c, with a root mean square of 5.18. On their own k-mesh, these sums have 0.39 states per eV and atom at the Fermi level.", "The resistivity times λ is 14.7 × 10⁻¹⁶ Ω m² in the ab plane and 14.9 along c, with a harmonic mean of 14.7."]}, "run_times": {"this_property": ["r²SCAN single point with band energies, 11 runs (15 atoms, 162 k-points): from 8 s (bands at 56 k-points) to 72 s (bands at 871 k-points) on 16 vCPUs, summing to 6.0 min.", "BoltzTraP2, band interpolation and Boltzmann transport, 5 runs (15 atoms, 6 bands): from 5 s (56 irreducible k-points) to 42 s (2,613 irreducible k-points) on 4 vCPUs (AMD EPYC), summing to 72 s.", "Together these used 1.7 vCPU-hours."]}}